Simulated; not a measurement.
{"formula": "Ba2Zn15Al2", "space_group": "R-3m", "property": "Bader charges", "method": {"name": "r²SCAN, with Bader's analysis of the density", "program": "our DFT code", "known_error": "In our tests on over 100 crystals, our DFT code's and VASP's mean charges of an element differed by 0.01 e in the median, and by about 0.3 e at most, in perchlorates, where our DFT code's match a calculation with all the electrons."}, "notes": ["A Bader charge is not an oxidation state: in a salt it's usually smaller, and in an alloy it also counts how the atoms share the space.", "Our own script averages the atoms' charges, and gives any maximum of the density on a bond between two like atoms of a non-metal or metalloid to those atoms.", "Electrons between the atoms, as in an electride, count as an atom's unless the density has a maximum there."], "structure": {"cell": {"a": 9.26, "c": 13.46}, "sites": [["Ba", "6c", 0, 0, 0.3409], ["Zn", "9d", 0.5, 0, 0.5], ["Zn", "18f", 0.2842, 0, 0], ["Zn", "18h", 0.167, 0.833, 0.4925], ["Al", "6c", 0, 0, 0.0979]], "relaxed_in": "r²SCAN", "starting_structure": "a calculated one from the Alexandria database"}, "values": {"mean_charges_e": {"Ba": 1.09, "Zn": -0.19, "Al": 0.32}, "mean_basin_volumes_Å3": {"Ba": 24.7, "Zn": 16.8, "Al": 15.6}}, "ground_state": {"method": "r²SCAN", "program": "our DFT code", "energy_above_hull_meV_per_atom": 62, "magnetic_order": "none"}, "run_times": {"this_property": ["Our DFT code, r²SCAN single point with Bader charges (19 atoms, 7×7×7 k-mesh): 42 s on 16 vCPUs (Intel Xeon)."]}}